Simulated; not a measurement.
{"formula": "CuS", "space_group": "P6_3/mmc", "property": "relaxed structure and ground state", "method": {"name": "optB86b-vdW", "program": "VASP 6.6.1", "in_general": "The crystal is relaxed with density functional theory in VASP, a plane-wave PAW code, using optB86b-vdW, a nonlocal van der Waals functional, with spin. DFT starts from a learned potential's guess (PET-MAD or PET-OMat) where that lies near the starting structure, and from the starting structure too where the guess goes far. A few collinear magnetic orders are tried wherever a moment survives, and the relaxation keeps the starting symmetry unless such an order lowers it. All this is at 0 K, for perfectly ordered crystals, without zero-point energy, spin–orbit coupling or a Hubbard U. VASP gives the energies, forces and stresses, and our own optimiser moves the atoms and the cell, with the stress corrected for the finite cutoff."}, "values": {"volume_Å3_per_atom": 16.92, "density_g_per_cm3": 4.69, "formation_energy_eV_per_atom": -0.232, "band_gap_eV": 0.0, "magnetic_order": "none"}, "structure": {"cell": {"a": 3.784, "c": 16.373}, "sites": [["Cu", "2c", "1/3", "2/3", 0.25], ["Cu", "4f", "1/3", "2/3", 0.6068], ["S", "2d", "1/3", "2/3", 0.75], ["S", "4e", 0, 0, 0.0648]], "relaxed_in": "optB86b-vdW", "starting_structure": "a measured one from the Crystallography Open Database", "before_relaxation": {"space_group": "P6_3/mmc", "cell": {"a": 3.796, "c": 16.382}, "sites": [["Cu", "2c", "1/3", "2/3", 0.25], ["Cu", "4f", "1/3", "2/3", 0.6072], ["S", "2d", "1/3", "2/3", 0.75], ["S", "4e", 0, 0, 0.0637]]}}, "measured": ["Measured at an unlisted temperature: a = 3.796 Å and c = 16.382 Å (Ohmasa et al., Mineralogical Journal, 1977; COD 9009723). The relaxed volume is 0.7% smaller. In the measured cell, the relaxed fractional coordinates put every atom within 0.02 Å of its measured place."], "notes_on_the_results": {"notes": ["Relaxed CuS: space group P6_3/mmc, 12 atoms in the primitive cell, 16.92 Å³ per atom, 4.69 g/cm³", "Neighbours: Cu1 has 3 S at 2.18 Å [CuS₃ trigonal plane]. Cu2 has 4 S (3 at 2.29 and 1 at 2.34 Å) [CuS₄ tetrahedron]. S1 has 5 Cu (3 at 2.18 and 2 at 2.34 Å). S2 has 1 S at 2.12 Å and 3 Cu at 2.29 Å. The shortest Cu–Cu distance is 3.20 Å.", "Formation energy: −0.232 eV per atom, from fcc Cu (space group Fm-3m) and orthorhombic S₈ (space group Fddd).", "Magnetism: no moments. No lower state came from starting with parallel spins.", "Band gap (optB86b-vdW): none, so it is a metal. Its electrons could fill whole bands, but these overlap the next by at least 1.63 eV. The density of states at the Fermi level, averaged over about 0.1 eV, is 0.29 per eV per atom."]}, "run_times": {"this_calculation": ["VASP, optB86b-vdW single point, 4 runs (12 atoms): from 56 s (162 k-points, light settings) to 2.2 min (363 k-points) on 16 vCPUs (AMD EPYC), summing to 5.5 min.", "The learned potential PET-OMat, finite-difference Hessian to precondition DFT's relaxation (12 atoms): 11 s on 4 vCPUs (Intel Xeon).", "VASP, optB86b-vdW relaxation (12 atoms, 128 k-points, 3 steps): 2.6 min on 16 vCPUs (Intel Xeon).", "VASP, optB86b-vdW single point with band energies (12 atoms, 363 k-points, bands at 78 k-points): 2.4 min on 16 vCPUs (AMD EPYC).", "Together these used 2.8 vCPU-hours."]}}